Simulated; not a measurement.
{"formula": "Cu2CdGeS4", "space_group": "I-42m", "property": "dielectric response", "method": {"name": "r²SCAN perturbation theory, at 0 K", "program": "dft"}, "notes": ["In our tests on crystals that have gaps under 1.5 eV and no Pb or Bi, the electronic permittivity was up to 40% off.", "Our six compounds of Cu had electronic permittivities 15 to 38% too high.", "The indices and the reflectance, at normal incidence, hold well below the gap and above the vibrations, and the polarisability is by Clausius and Mossotti's relation. A single permittivity is a mean over directions, and the single index and the reflectance follow from the mean electronic permittivity. The principal indices are listed lowest first, and the birefringence is their spread.", "Tensors have x along a and y in the plane of a and b, and a Born tensor is that of the atom at its site's listed position, with a row for each direction of the field.", "The listed frequencies are harmonic, at Γ and transverse, with each degenerate set given once. Stability away from Γ wasn't calculated.", "The static permittivity is for a cell that keeps its shape, so it leaves out any part from a piezoelectric strain.", "The remaining notes are on the crystal's structure and ground state.", "r²SCAN puts Cu's and Ag's filled d levels too high, so such a compound's gap is typically 0.6 to 1.1 eV too narrow, and can close."], "caution": "Some of these results are doubtful; see the notes after them.", "structure": {"cell": {"a": 5.495, "c": 10.474}, "sites": [["Cu", "4d", 0, 0.5, 0.25], ["Cd", "2a", 0, 0, 0], ["Ge", "2b", 0, 0, 0.5], ["S", "8i", 0.2267, 0.2267, 0.3663]], "relaxed_in": "r²SCAN", "starting_structure": "a calculated one from the Alexandria database"}, "values": {"static_permittivity": 10.8, "electronic_permittivity": 8.14, "ionic_permittivity": 2.7, "refractive_index": 2.85, "principal_refractive_indices": [2.816, 2.816, 2.928], "birefringence": 0.112, "reflectance_below_the_gap": 0.231, "electronic_polarisability_Å3_per_formula_unit": 26.6, "static_permittivity_tensor": [[11.0, 0, 0], [0, 11.0, 0], [0, 0, 10.5]], "electronic_permittivity_tensor": [[7.93, 0, 0], [0, 7.93, 0], [0, 0, 8.57]], "born_charges_e": [{"site": "Cu", "mean": 0.77, "tensor": [[0.8, -0.31, 0], [0.31, 0.8, 0], [0, 0, 0.7]]}, {"site": "Cd", "mean": 2.33, "tensor": [[2.57, 0, 0], [0, 2.57, 0], [0, 0, 1.87]]}, {"site": "Ge", "mean": 2.92, "tensor": [[2.79, 0, 0], [0, 2.79, 0], [0, 0, 3.16]]}, {"site": "S", "mean": -1.69, "tensor": [[-1.74, -0.72, 0.08], [-0.72, -1.74, 0.08], [0.23, 0.23, -1.61]]}], "infrared_active_frequencies_cm-1": [61, 81, 107, 150, 159, 247, 269, 283, 359, 375], "permittivity_that_each_adds": [0.32, 0.04, 0.04, 0.1, 0.19, 0.83, 0.2, 0.34, 0.46, 0.17], "other_optical_frequencies_cm-1": [80, 278, 292, 296, 337], "highest_polar_longitudinal_frequency_cm-1": 388}, "measured": ["Measured on Cu2CdGeS4 (Pmn21): highest zone-centre phonon 388 cm⁻¹ (powder, 295 K, micro-Raman)."], "ground_state": {"method": "r²SCAN", "program": "dft", "energy_above_hull_meV_per_atom": 0, "magnetic_order": "none"}, "notes_on_the_results": {"notes": ["The k-mesh may be coarse for the vibrations. It wasn't refined further, since a small error in their forces would change the static permittivity by under 4%.", "The least direct gap is only 0.76 eV in r²SCAN, whose gaps are usually too narrow, so the electronic permittivity and the figures that grow with it may be too large. In our tests r²SCAN's ε∞ was 7% above measurement in GaAs, but 29% in Cu₂O, whose band edge has d states.", "Of the 2.70 that the ions add to the mean permittivity, 0.83 comes from the vibration at 247 cm⁻¹ (kinetic energy 73% S and 17% Cu), 0.46 from that at 359 cm⁻¹ (74% S and 26% Ge) and 0.34 from that at 283 cm⁻¹ (73% S, 16% Ge and 10% Cd). The lowest vibration that adds 0.1 or more is at 61 cm⁻¹ (44% Cd, 40% Cu and 16% S), and adds 0.32. The polar vibrations' mean frequency, weighted by what each adds and taken over inverse squares, is 142 cm⁻¹.", "The lowest optical vibration's kinetic energy is 44% Cd, 40% Cu and 16% S, and the highest one's 73% S and 27% Ge."], "on_the_method": {"known_error": "In our tests against measurements, in r²SCAN, electronic permittivities over 5, in transition metals' compounds, were typically 16% too high (12 crystals), and static ones under 20 in those compounds were 13% off (10, mostly measured at room temperature)."}}, "run_times": {"this_property": ["r²SCAN DFPT Γ-point phonons, permittivity and Born charges with their ground state (8 atoms, 245 k-points, further k-points of its own for the field's response): 57 s on 16 vCPUs (AMD EPYC)."]}}